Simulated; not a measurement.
{"formula": "Zr4N", "space_group": "Cmce", "property": "thermal expansion", "method": {"name": "the quasi-harmonic approximation to first order (Grüneisen's relation), by finite displacements in r²SCAN", "program": "The DFT code for the forces and stresses, with our own scripts for the phonons and their sums", "known_error": "In our test of r²SCAN on 24 metals, mostly elements, the mean coefficient near 300 K was typically 10% from the measured one, and nine in ten were within 27%, while along an axis r²SCAN and PBEsol differed by up to 7 × 10⁻⁶/K in seven metals, and by 17 in a layered one."}, "notes": ["The phonons are frozen waves at 6 special wavevectors, in supercells of up to 40 atoms, with the crystal pulled and pushed by up to 0.8%.", "The modes and the stiffness are kept as at 0 K, so above 300 K a real crystal's coefficient usually rises further than these do.", "The full quasi-harmonic approximation, which lets the crystal soften as it swells and here, as a simplification, takes each frequency as a straight line in the strain, is no surer than the first order.", "The listed modes are at the volume of 0 K, and their Grüneisen parameters are for pressure from all sides. A single mode's is less sure than a group's, above all at a low frequency.", "In a metal the axes are much less sure than their mean.", "Left out are defects, melting and other changes of phase, and any anharmonicity beyond the modes' shift with strain.", "A mean coefficient is over the directions, and at one temperature unless a range is named. The bulk moduli are Reuss's bound. Those at 0 and 300 K are the static lattice's at those temperatures' volumes, so they have only the softening that comes from swelling. The modes are grouped by frequency, and their Grüneisen parameters are weighted by heat capacity. Those, the thermal pressures and any compliances are at the volume of 0 K with zero-point motion, and the mean coefficient is the thermal pressure over three times the modulus there.", "Wavevectors q are in the reciprocal axes of the conventional cell."], "values": {"mean_linear_expansion_at_300_K_1e-6_per_K": 5.0, "expansion_by_axis_at_300_K_1e-6_per_K": {"a": 5.9, "b": 3.6, "c": 5.5}, "thermal_pressure_by_axis_at_300_K_MPa_per_K": {"a": 2.1, "b": 1.4, "c": 1.8}, "compliances_at_0_K_per_TPa": {"S11": 5.21, "S22": 5.13, "S33": 6.37, "S12": -0.94, "S13": -2.17, "S23": -0.92}, "mean_linear_expansion_by_temperature_1e-6_per_K": {"100 K": 2.9, "200 K": 4.4, "300 K": 5.0, "400 K": 5.3, "500 K": 5.4, "700 K": 5.5, "1000 K": 5.6, "1300 K": 5.6}, "mean_linear_expansion_from_300_to_1000_K_1e-6_per_K": 5.4, "fully_quasi_harmonic_expansion_at_300_K_1e-6_per_K": 5.1, "mean_gruneisen_parameter_at_300_K": 0.91, "mean_frequency_by_third_of_the_modes_cm-1": {"lowest": 115, "middle": 175, "highest": 386}, "gruneisen_parameter_by_third_of_the_modes": {"lowest": 0.8, "middle": 1.1, "highest": 1.0}, "part_of_mean_expansion_by_third_of_the_modes_1e-6_per_K": {"lowest": 1.5, "middle": 2.1, "highest": 1.5}, "thermal_pressure_at_300_K_MPa_per_K": 1.7, "zero_point_swelling_percent_of_volume": 0.29, "volume_at_300_K_Å3_per_atom": 19.64, "density_at_300_K_g_per_cm3": 6.41, "static_bulk_modulus_GPa": 117, "bulk_modulus_at_0_K_GPa": 116, "bulk_modulus_at_300_K_GPa": 115, "heat_capacity_at_constant_pressure_at_300_K_J_per_K_mol_atoms": 22.7, "specific_heat_at_300_K_J_per_g_K": 0.299, "electrons_part_of_heat_capacity_J_per_K_mol_atoms": 0.4, "calculated_wavevectors": [{"at": "q = (1/4, 1/4, 0)", "percent_of_zone": 12.5, "modes_as_cm-1_and_gruneisen_parameter": [[45, 0.7], [48, 0.4], [78, 1.3], [88, 1.4], [104, -0.2], [109, 0.3], [121, 0.4], [134, 0.2], [143, 1.4], [152, 1.2], [158, 1.5], [163, 0.7], [166, 1.1], [168, 1.2], [173, 0.68], [180, 1.19], [184, 0.95], [187, 0.89], [187, 1.28], [190, 0.92], [194, 0.97], [212, 0.74], [219, 1.04], [258, 0.99], [465, 0.97], [470, 0.92], [476, 1.19], [506, 1.13], [510, 1.04], [528, 0.99]]}, {"at": "q = (1/4, 3/4, 0)", "percent_of_zone": 12.5, "modes_as_cm-1_and_gruneisen_parameter": [[69, 0.1], [81, 0.8], [89, 1.4], [99, 0.9], [107, 0.4], [119, 0.8], [120, 0.9], [141, 1.2], [145, 1.1], [146, 0.9], [151, 0.9], [157, 1.8], [161, 1.1], [171, 1.2], [172, 0.84], [178, 0.96], [182, 1.06], [184, 0.62], [185, 1.0], [190, 1.3], [190, 0.63], [211, 0.71], [217, 0.68], [265, 0.93], [466, 1.1], [469, 0.94], [478, 1.11], [500, 1.11], [506, 1.05], [528, 0.97]]}, {"at": "q = (1/4, 1/4, 1/4)", "percent_of_zone": 25.0, "modes_as_cm-1_and_gruneisen_parameter": [[65, 0.9], [68, 0.4], [100, 0.8], [110, 1.1], [114, 0.4], [120, 0.6], [125, 0.1], [138, 0.8], [142, 0.8], [146, 0.8], [157, 0.8], [164, 1.1], [168, 1.3], [168, 1.2], [174, 1.03], [177, 1.0], [180, 1.12], [183, 1.34], [190, 0.94], [197, 0.77], [199, 1.0], [208, 0.9], [226, 0.95], [253, 0.96], [470, 0.93], [473, 0.94], [484, 1.19], [503, 1.13], [513, 1.05], [526, 1.0]]}, {"at": "q = (1/4, 3/4, 1/4)", "percent_of_zone": 25.0, "modes_as_cm-1_and_gruneisen_parameter": [[81, 0.7], [90, 0.7], [102, 0.6], [114, 1.0], [119, 0.8], [121, 0.8], [124, 0.8], [141, 1.2], [145, 0.8], [149, 1.1], [152, 1.0], [160, 1.2], [162, 1.3], [165, 1.1], [172, 0.73], [178, 0.96], [179, 1.16], [180, 1.3], [189, 1.13], [193, 0.8], [200, 0.8], [204, 0.56], [231, 0.85], [260, 0.9], [470, 1.0], [472, 0.94], [483, 1.15], [498, 1.12], [512, 1.06], [526, 1.0]]}, {"at": "q = (1/4, 1/4, 1/2)", "percent_of_zone": 12.5, "modes_as_cm-1_and_gruneisen_parameter": [[100, 0.7], [100, 0.7], [102, 0.7], [102, 0.7], [125, 0.0], [125, 0.0], [134, 0.6], [134, 0.6], [144, 1.2], [144, 1.2], [161, 1.1], [161, 1.1], [167, 1.2], [167, 1.2], [173, 0.84], [173, 0.84], [180, 1.27], [180, 1.27], [198, 0.76], [198, 0.76], [205, 1.16], [205, 1.16], [241, 1.0], [241, 1.0], [474, 0.92], [474, 0.92], [495, 1.16], [495, 1.16], [520, 1.03], [520, 1.03]]}, {"at": "q = (1/4, 3/4, 1/2)", "percent_of_zone": 12.5, "modes_as_cm-1_and_gruneisen_parameter": [[101, 0.9], [101, 0.9], [112, 0.7], [112, 0.7], [124, 0.7], [124, 0.7], [132, 0.9], [132, 0.9], [149, 0.9], [149, 0.9], [158, 1.1], [158, 1.1], [163, 0.9], [163, 0.9], [172, 1.35], [172, 1.35], [182, 1.41], [182, 1.41], [199, 0.69], [199, 0.69], [201, 0.92], [201, 0.92], [248, 0.9], [248, 0.9], [473, 0.92], [473, 0.92], [492, 1.15], [492, 1.15], [520, 1.03], [520, 1.03]]}]}, "structure": {"cell": {"a": 6.465, "b": 11.485, "c": 5.259}, "sites": [["Zr", "8e", 0.25, 0.0726, 0.25], ["Zr", "8f", 0, 0.1668, 0.77], ["N", "4a", 0, 0, 0]], "relaxed_in": "r²SCAN", "starting_structure": "a calculated one from the Alexandria database"}, "ground_state": {"method": "r²SCAN", "program": "dft", "energy_above_hull_meV_per_atom": 0, "magnetic_order": "none"}, "notes_on_the_results": {"notes": ["As a check, a set that samples the zone more coarsely (2 special wavevectors, in supercells of up to 40 atoms) gives a mean coefficient of 5.0 × 10⁻⁶/K and a mean Grüneisen parameter of 0.91, both at 300 K. Along an axis the two sets' coefficients differ by up to 0.4 × 10⁻⁶/K. Both sets were chosen by the learned potentials PET-OMAD and PET-MAD, which give 6.9 and 3.5 × 10⁻⁶/K for the mean coefficient at 300 K, on structures that the potentials relaxed and DFT didn't.", "In the coarser set of wavevectors, the Grüneisen parameters of the groups of modes differ by up to 0.03, and their mean frequencies by up to 1%.", "Modes with a negative Grüneisen parameter cancel under 1% of what the rest adds to the mean coefficient. In the coarser set that share is 0%.", "In DFT the crystal has no imaginary mode at the wavevectors that were calculated for these numbers, near the volume that zero-point motion gives it. The electrons are smeared by 0.25 eV, which can hide an instability that comes from states near the Fermi level. The crystal is stable throughout the zone in the learned potentials PET-OMAD, PET-MAD and PET-OMat, on structures that the potentials relaxed and DFT didn't.", "A separate calculation of its harmonic spectrum, by frozen waves, found no imaginary mode at its own wavevectors."]}, "run_times": {"this_property": ["The learned potential PET-OMAD, relaxation, and quasi-harmonic phonons in supercells (10-atom unit cell): 57 s on 4 vCPUs (AMD EPYC).", "The learned potential PET-MAD, relaxation, and quasi-harmonic phonons in supercells (10-atom unit cell): 71 s on 4 vCPUs (AMD EPYC).", "The learned potential PET-OMat, relaxation, and quasi-harmonic phonons in supercells (10-atom unit cell): 56 s on 4 vCPUs (AMD EPYC).", "r²SCAN single point, 22 runs (10 atoms, 336 k-points): from 32 s to 46 s (526 eV cutoff) on 4 vCPUs (Intel Xeon), summing to 14 min.", "r²SCAN single point, 474 runs (40 atoms): from 24 s (40 k-points) to 2.8 min (48 k-points) on 16 vCPUs, summing to 7.1 h.", "Together these used 116 vCPU-hours."]}}